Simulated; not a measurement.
{"material": "amorphous Ge₃₁Te₄₈Se₂₁", "nominal_atomic_percent": {"Ge": 31.0, "Se": 21.0, "Te": 48.0}, "how_its_cells_were_made": "A learned potential (a NEP) cooled 6 melts of about 100 atoms (starting temperature 1200 K) at 0.7 K/ps, under 0.3 GPa, and another, PET-MAD, annealed them. VASP, in r²SCAN+rVV10 without spin, then relaxed each glass's atoms and volume at 0 K. The melts were cooled under a load, which was chosen to bring six trial glasses near their measured densities. So fast a quench leaves more disorder than a real glass has, and the composition may really crystallise or unmix.", "cell": "Number 2 of 6. One cell's values scatter about the glass's.", "atoms_in_the_cell": {"Ge": 31, "Se": 21, "Te": 48}, "structure": {"method": "A learned potential's quench, last relaxed in r²SCAN+rVV10 by our DFT code.", "cubic_cell_side_angstrom": 14.879, "positions_angstrom": {"Ge": [[4.98, 7.41, 2.77], [8.08, 6.82, 1.76], [9.81, 11.22, 11.66], [6.83, 7.16, 14.59], [6.97, 11.67, 8.71], [12.9, 2.36, 5.7], [10.85, 1.78, 6.88], [9.66, 13.62, 7.59], [4.19, 8.66, 9.77], [5.57, 11.78, 1.48], [14.29, 5.85, 12.42], [5.37, 3.93, 6.57], [0.25, 11.53, 6.84], [8.97, 3.41, 6.85], [4.64, 14.7, 3.96], [12.56, 12.79, 13.49], [1.15, 9.21, 10.79], [7.71, 6.26, 7.66], [11.65, 8.07, 11.16], [9.21, 4.28, 13.76], [6.96, 0.25, 1.22], [13.4, 9.93, 3.89], [2.95, 3.36, 12.52], [14.3, 6.79, 2.28], [2.58, 12.88, 9.35], [1.49, 10.12, 1.77], [12.37, 0.82, 0.78], [3.23, 5.49, 11.22], [12.58, 5.02, 8.62], [0.55, 3.28, 0.02], [13.14, 12.89, 6.13]], "Se": [[6.5, 5.63, 3.1], [7.49, 11.4, 11.02], [12.35, 8.15, 2.68], [2.15, 8.16, 8.74], [1.7, 6.85, 12.47], [8.19, 4.28, 8.89], [14.52, 11.44, 2.42], [11.98, 13.34, 0.85], [5.58, 6.33, 6.66], [7.17, 2.67, 5.52], [5.4, 1.53, 2.49], [10.01, 14.86, 5.58], [11.3, 10.15, 10.11], [2.58, 11.11, 14.78], [10.75, 13.4, 12.01], [5.24, 6.76, 10.86], [8.75, 11.47, 7.15], [1.03, 7.94, 0.96], [3.68, 12.97, 2.63], [6.87, 5.06, 13.51], [9.56, 10.24, 13.83]], "Te": [[13.71, 7.17, 9.69], [12.03, 1.9, 13.38], [4.34, 7.65, 0.26], [11.31, 3.79, 10.51], [6.22, 13.75, 13.98], [2.55, 4.47, 8.9], [8.79, 8.98, 3.01], [6.61, 13.57, 5.22], [7.77, 13.05, 2.7], [12.04, 13.1, 8.5], [12.58, 8.19, 13.6], [10.57, 1.59, 2.53], [0.13, 11.62, 9.46], [9.45, 5.74, 5.59], [2.58, 12.63, 6.57], [0.04, 13.77, 12.7], [1.63, 0.54, 9.73], [14.39, 3.47, 7.52], [12.46, 3.89, 3.65], [1.48, 13.52, 0.16], [2.95, 7.36, 4.38], [10.14, 5.49, 1.11], [8.38, 0.17, 9.37], [7.07, 9.65, 13.9], [6.1, 9.76, 3.51], [11.69, 1.23, 9.36], [14.84, 5.47, 4.42], [2.95, 0.88, 5.64], [5.84, 14.02, 8.57], [6.86, 1.26, 12.66], [3.38, 3.58, 4.94], [3.09, 3.68, 0.25], [14.86, 1.27, 1.55], [9.46, 6.76, 11.3], [5.57, 9.68, 7.74], [2.98, 10.11, 3.96], [11.52, 6.84, 7.1], [8.92, 1.57, 14.79], [8.08, 8.21, 9.35], [0.32, 3.01, 12.28], [13.55, 5.14, 0.33], [3.72, 1.02, 11.55], [4.85, 2.96, 8.95], [13.91, 10.58, 13.19], [11.5, 11.56, 4.58], [14.21, 0.16, 5.1], [3.54, 10.32, 11.6], [14.71, 9.1, 6.0]]}}, "density": {"method": "The volume that VASP's r²SCAN+rVV10 gave after the learned potential's quench.", "known_error": "It was about 4% under the measured density in 32 chalcogenide glasses and films.", "g_per_cm3": 5.06}, "thermal_conductivity": {"method": "Calculated by the harmonic theory of Allen and Feldman, in r²SCAN+rVV10 without spin, by our plane-wave PAW DFT code. That relaxed the cell's atoms again at its volume, to 0.003 eV/Å, and found its force constants by perturbation theory, at 300 eV and Γ. They were interpolated to 4×4×4 wavevectors, with the long-ranged forces of the Born charges. A mode's diffusivity sums its couplings to the others by the heat flux, and we gave that sum's delta function a Gaussian's standard deviation of 0.32 meV, which is four spacings of the lower half of the modes. The modes have Bose–Einstein statistics, and the structure is frozen at every temperature. Anharmonicity, the long free paths of sound waves, any electrons' heat and a film's interfaces are left out.", "known_error": "It usually reads low, and it failed its check on changes. For about 35 chalcogenide glasses and films at room temperature, it gave a median of about 0.75 of the measured value, and 0.6 to 1.15 for eight in ten. Most bulk selenides read about 0.7, as did Ge₂Sb₂Te₅, the best-measured film, while one laboratory's films and two Te-rich glasses mostly read high. It followed the changes among bulk Ge–Ga–Se glasses, but among like tellurides it did worse than assuming none. Other temperatures are unchecked, and many such glasses soften or crystallise below 600 K.", "at_300_k_w_per_m_k": 0.131, "along_x_y_and_z_at_300_k_w_per_m_k": [0.138, 0.148, 0.108], "by_temperature_w_per_m_k": {"100 K": 0.123, "150 K": 0.128, "200 K": 0.13, "250 K": 0.131, "300 K": 0.131, "400 K": 0.132, "500 K": 0.132, "600 K": 0.132}}, "dielectric_response": {"method": "Perturbation theory in r²SCAN+rVV10 by our DFT code, on one shifted k-point, with the ions' part from the harmonic modes at Γ. One soft mode can dominate that part in a cell.", "known_error": "These weren't checked against measurements, and defect levels in a quenched cell's gap can inflate them. In 99 chalcogenide cells the electronic constant was a median 6% above that of a method in VASP, and the static one 9%. In this cell, the program warned that the k-points may be too few for this response.", "electronic_dielectric_constant": 12.1, "static_dielectric_constant": 19.9, "mean_born_charges_e": {"Ge": 2.12, "Se": -1.65, "Te": -0.65}}, "run_times": ["r²SCAN+rVV10 relaxation, perturbation theory with a field and Allen–Feldman sums in our DFT code (100 atoms): 2,832 s on 16 vCPUs (AMD EPYC)."]}